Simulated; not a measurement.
{"series": "Interstitial H at the interface, for orthorhombic Hf₀.₅Zr₀.₅O₂ between electrodes, by the electrode", "what_changes": "the electrode", "about": "These values are gathered from the members' own records, and the series may have further members that aren't given here. A pair of members is compared in the methods that have both. The methods disagree on it if two put it in opposite orders, each by more than any stated margin, and it's otherwise too close to tell if one is within that margin. Signs are counted likewise. A percentage is null where the mean size is within the margin. Agreement between methods doesn't show that they're right.", "quantities": [{"quantity": "the formation energy at the electrode's Fermi level, with atoms from their elements, in eV", "methods_and_checks": ["Plane-wave PAW DFT, with waves that fade out about a cutoff of 510 eV and end at 561, a shifted 2×2×1 k-mesh and 0.2 eV of Gaussian smearing, extrapolated to none. The meta-GGA r²SCAN relaxed all the atoms, and so did the screened hybrid HSE06 for a defect that was put over 3.5 Å into the oxide. The other values, with the meta-GGA LAK's and the GGA PBEsol's, are single points on r²SCAN's structures. Each functional's last run had a search for lower electronic states, and a free spin unless a note says otherwise. A hybrid gives the oxide the widest gap of these, and is the least suited to the metal. Against 10 measured barriers for electrons, in stacks with stoichiometric interfaces, HSE06 was 1.34 eV off on average (42% of their size), mostly too low. That failed our check, as it did no better between like cases than predicting no change. Against 8 measured barriers for electrons, in stacks with oxidised interfaces, HSE06 was 0.80 eV off on average (25% of their size), mostly too low. That failed our check, as it did no better between like cases than predicting no change. A defect's shift of the barrier had the measured sign in 9 of 9 cases in HSE06, as a median over sites, though 7 of those medians were under 0.1 eV. No formation energy or size of a shift was checked. The members also differ in their sites' own bonding. Each stack has its own density, of 6 to 11 × 10¹³ defects per cm², and no energy is corrected to a lone defect."], "members": [{"member": "TiN(111) with 5.6 more O per nm², 2.2 Å from the electrode's outer plane at interface 2", "note": "In LAK, r²SCAN and PBEsol the oxide's inner atoms hold a little charge at the Fermi level, in the tails of the electrode's states or in states of their own. The clean oxide has filled states of its own in its gap, 1.1 eV under the Fermi level in r²SCAN. With a free spin HSE06 makes a false magnet of this electrode (0.19 μB on its average atom), so its values here have no spin. The oxide's first layer at interface 1 is polarised the other way, which makes a head-to-head wall about 5 Å in, with an extra O atom. The Zr atoms at the head-to-head wall can trap electrons, which then count in the charge state of a defect beside them.", "HSE06": 0.36, "LAK": 0.45, "r²SCAN": 0.42, "PBEsol": 0.37}, {"member": "TiN(111) with 5.6 more O per nm², 2.5 Å from the electrode's outer plane at interface 1", "note": "In LAK, r²SCAN and PBEsol the oxide's inner atoms hold a little charge at the Fermi level, in the tails of the electrode's states or in states of their own. The clean oxide has filled states of its own in its gap, 1.1 eV under the Fermi level in r²SCAN. With a free spin HSE06 makes a false magnet of this electrode (0.19 μB on its average atom), so its values here have no spin. The oxide's first layer at interface 1 is polarised the other way, which makes a head-to-head wall about 5 Å in, with an extra O atom. The Zr atoms at the head-to-head wall can trap electrons, which then count in the charge state of a defect beside them.", "HSE06": 0.15, "LAK": 0.28, "r²SCAN": 0.23, "PBEsol": 0.17}, {"member": "TiN(111), 1.8 Å from the electrode's outer plane at interface 1", "note": "In HSE06, LAK, r²SCAN and PBEsol the oxide's inner atoms hold a little charge at the Fermi level, in the tails of the electrode's states or in states of their own. With a free spin HSE06 makes a false magnet of this electrode (0.10 μB on its average atom), so its values here have no spin. In LAK the spins of far atoms differ from the clean stack's, which adds noise to that energy.", "HSE06": -1.01, "LAK": -0.75, "r²SCAN": -0.87, "PBEsol": -0.94}, {"member": "TiN(111), 1.8 Å from the electrode's outer plane at interface 2", "note": "In HSE06, LAK, r²SCAN and PBEsol the oxide's inner atoms hold a little charge at the Fermi level, in the tails of the electrode's states or in states of their own. With a free spin HSE06 makes a false magnet of this electrode (0.10 μB on its average atom), so its values here have no spin. In LAK the spins of far atoms differ from the clean stack's, which adds noise to that energy.", "HSE06": -0.78, "LAK": -0.68, "r²SCAN": -0.73, "PBEsol": -0.74}, {"member": "W(001) with 6.0 more O per nm², 0.9 Å from the electrode's outer plane at interface 2", "HSE06": -0.24, "LAK": -0.18, "r²SCAN": -0.18, "PBEsol": -0.27}, {"member": "W(001) with 6.0 more O per nm², in the electrode's outer plane at interface 1", "HSE06": -0.32, "LAK": -0.21, "r²SCAN": -0.31, "PBEsol": -0.43}, {"member": "W(001), 1.4 Å from the electrode's outer plane at interface 1", "note": "In PBEsol the oxide's inner atoms hold a little charge at the Fermi level, in the tails of the electrode's states or in states of their own. At interface 2 the electrode has drawn O outwards, so that the oxide's outer layers there are rebuilt and have O vacancies of their own.", "HSE06": -0.76, "LAK": -0.68, "r²SCAN": -0.73, "PBEsol": -0.78}, {"member": "W(001), 1.5 Å from the electrode's outer plane at interface 2", "note": "In PBEsol the oxide's inner atoms hold a little charge at the Fermi level, in the tails of the electrode's states or in states of their own. At interface 2 the electrode has drawn O outwards, so that the oxide's outer layers there are rebuilt and have O vacancies of their own.", "HSE06": -0.86, "LAK": -0.85, "r²SCAN": -0.86, "PBEsol": -0.91}], "agreement": {"margin": 0.05, "all methods": {"on_each_member's_sign": {"agree": 8, "disagree": 0}, "on_each_pair's_order": {"agree": 25, "disagree": 1, "too_close_to_tell": 2}}, "LAK against HSE06": {"on_each_member's_sign": {"agree": 8, "disagree": 0}, "on_each_pair's_order": {"agree": 25, "disagree": 1, "too_close_to_tell": 2}, "mean_difference": 0.105, "mean_absolute_difference_as_percent_of_the_mean_size": 18.8, "mean_absolute_difference_in_changes_between_members_as_percent_of_their_mean_size": 13.2}, "r²SCAN against HSE06": {"on_each_member's_sign": {"agree": 8, "disagree": 0}, "on_each_pair's_order": {"agree": 26, "disagree": 0, "too_close_to_tell": 2}, "mean_difference": 0.0538, "mean_absolute_difference_as_percent_of_the_mean_size": 9.6, "mean_absolute_difference_in_changes_between_members_as_percent_of_their_mean_size": 8.6}, "PBEsol against HSE06": {"on_each_member's_sign": {"agree": 8, "disagree": 0}, "on_each_pair's_order": {"agree": 26, "disagree": 0, "too_close_to_tell": 2}, "mean_difference": -0.00875, "mean_absolute_difference_as_percent_of_the_mean_size": 7.8, "mean_absolute_difference_in_changes_between_members_as_percent_of_their_mean_size": 11.3}}}, {"quantity": "the shift of the electron barrier at the nearer interface, scaled in proportion to 10¹⁴ defects per cm², in eV", "methods_and_checks": ["Plane-wave PAW DFT, with waves that fade out about a cutoff of 510 eV and end at 561, a shifted 2×2×1 k-mesh and 0.2 eV of Gaussian smearing, extrapolated to none. The meta-GGA r²SCAN relaxed all the atoms, and so did the screened hybrid HSE06 for a defect that was put over 3.5 Å into the oxide. The other values, with the meta-GGA LAK's and the GGA PBEsol's, are single points on r²SCAN's structures. Each functional's last run had a search for lower electronic states, and a free spin unless a note says otherwise. A hybrid gives the oxide the widest gap of these, and is the least suited to the metal. Against 10 measured barriers for electrons, in stacks with stoichiometric interfaces, HSE06 was 1.34 eV off on average (42% of their size), mostly too low. That failed our check, as it did no better between like cases than predicting no change. Against 8 measured barriers for electrons, in stacks with oxidised interfaces, HSE06 was 0.80 eV off on average (25% of their size), mostly too low. That failed our check, as it did no better between like cases than predicting no change. A defect's shift of the barrier had the measured sign in 9 of 9 cases in HSE06, as a median over sites, though 7 of those medians were under 0.1 eV. No formation energy or size of a shift was checked. The members also differ in their sites' own bonding. Each stack has its own density, of 6 to 11 × 10¹³ defects per cm², and no energy is corrected to a lone defect."], "members": [{"member": "TiN(111) with 5.6 more O per nm², 2.2 Å from the electrode's outer plane at interface 2", "note": "In LAK, r²SCAN and PBEsol the oxide's inner atoms hold a little charge at the Fermi level, in the tails of the electrode's states or in states of their own. The clean oxide has filled states of its own in its gap, 1.1 eV under the Fermi level in r²SCAN. With a free spin HSE06 makes a false magnet of this electrode (0.19 μB on its average atom), so its values here have no spin. The oxide's first layer at interface 1 is polarised the other way, which makes a head-to-head wall about 5 Å in, with an extra O atom. The Zr atoms at the head-to-head wall can trap electrons, which then count in the charge state of a defect beside them.", "HSE06": 0.18, "LAK": 0.16, "r²SCAN": 0.14, "PBEsol": 0.13}, {"member": "TiN(111) with 5.6 more O per nm², 2.5 Å from the electrode's outer plane at interface 1", "note": "In LAK, r²SCAN and PBEsol the oxide's inner atoms hold a little charge at the Fermi level, in the tails of the electrode's states or in states of their own. The clean oxide has filled states of its own in its gap, 1.1 eV under the Fermi level in r²SCAN. With a free spin HSE06 makes a false magnet of this electrode (0.19 μB on its average atom), so its values here have no spin. The oxide's first layer at interface 1 is polarised the other way, which makes a head-to-head wall about 5 Å in, with an extra O atom. The Zr atoms at the head-to-head wall can trap electrons, which then count in the charge state of a defect beside them.", "HSE06": 0.29, "LAK": 0.22, "r²SCAN": 0.22, "PBEsol": 0.18}, {"member": "TiN(111), 1.8 Å from the electrode's outer plane at interface 1", "note": "In HSE06, LAK, r²SCAN and PBEsol the oxide's inner atoms hold a little charge at the Fermi level, in the tails of the electrode's states or in states of their own. With a free spin HSE06 makes a false magnet of this electrode (0.10 μB on its average atom), so its values here have no spin. In LAK the spins of far atoms differ from the clean stack's, which adds noise to that energy.", "HSE06": 0.0, "LAK": 0.02, "r²SCAN": 0.0, "PBEsol": 0.0}, {"member": "TiN(111), 1.8 Å from the electrode's outer plane at interface 2", "note": "In HSE06, LAK, r²SCAN and PBEsol the oxide's inner atoms hold a little charge at the Fermi level, in the tails of the electrode's states or in states of their own. With a free spin HSE06 makes a false magnet of this electrode (0.10 μB on its average atom), so its values here have no spin. In LAK the spins of far atoms differ from the clean stack's, which adds noise to that energy.", "HSE06": 0.1, "LAK": 0.06, "r²SCAN": 0.08, "PBEsol": 0.06}, {"member": "W(001) with 6.0 more O per nm², 0.9 Å from the electrode's outer plane at interface 2", "HSE06": 0.15, "LAK": 0.15, "r²SCAN": 0.13, "PBEsol": 0.11}, {"member": "W(001) with 6.0 more O per nm², in the electrode's outer plane at interface 1", "HSE06": 0.03, "LAK": 0.01, "r²SCAN": 0.0, "PBEsol": -0.01}, {"member": "W(001), 1.4 Å from the electrode's outer plane at interface 1", "note": "In PBEsol the oxide's inner atoms hold a little charge at the Fermi level, in the tails of the electrode's states or in states of their own. At interface 2 the electrode has drawn O outwards, so that the oxide's outer layers there are rebuilt and have O vacancies of their own.", "HSE06": -0.01, "LAK": -0.01, "r²SCAN": 0.0, "PBEsol": 0.0}, {"member": "W(001), 1.5 Å from the electrode's outer plane at interface 2", "note": "In PBEsol the oxide's inner atoms hold a little charge at the Fermi level, in the tails of the electrode's states or in states of their own. At interface 2 the electrode has drawn O outwards, so that the oxide's outer layers there are rebuilt and have O vacancies of their own.", "HSE06": -0.05, "LAK": -0.05, "r²SCAN": -0.05, "PBEsol": -0.04}], "agreement": {"margin": 0.02, "all methods": {"on_each_member's_sign": {"agree": 5, "disagree": 0, "too_close_to_tell": 3}, "on_each_pair's_order": {"agree": 24, "disagree": 0, "too_close_to_tell": 4}}, "LAK against HSE06": {"on_each_member's_sign": {"agree": 5, "disagree": 0, "too_close_to_tell": 3}, "on_each_pair's_order": {"agree": 24, "disagree": 0, "too_close_to_tell": 4}, "mean_difference": -0.0162, "mean_absolute_difference_as_percent_of_the_mean_size": 21.0, "mean_absolute_difference_in_changes_between_members_as_percent_of_their_mean_size": 23.6}, "r²SCAN against HSE06": {"on_each_member's_sign": {"agree": 5, "disagree": 0, "too_close_to_tell": 3}, "on_each_pair's_order": {"agree": 24, "disagree": 0, "too_close_to_tell": 4}, "mean_difference": -0.0212, "mean_absolute_difference_as_percent_of_the_mean_size": 23.5, "mean_absolute_difference_in_changes_between_members_as_percent_of_their_mean_size": 22.1}, "PBEsol against HSE06": {"on_each_member's_sign": {"agree": 5, "disagree": 0, "too_close_to_tell": 3}, "on_each_pair's_order": {"agree": 24, "disagree": 0, "too_close_to_tell": 4}, "mean_difference": -0.0325, "mean_absolute_difference_as_percent_of_the_mean_size": 37.0, "mean_absolute_difference_in_changes_between_members_as_percent_of_their_mean_size": 32.7}}}]}